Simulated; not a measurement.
{"material": "amorphous SiO₂/largely crystalline HfO₂ with an oxide layer of 50% Dy and 50% V", "family": "dipole layers between amorphous silica and largely crystalline hafnia", "design": {"dopant": "Dy", "codopant": "V", "share": 50}, "added_cations_1e14_per_cm2": {"Dy": 3.63, "V": 3.63}, "method": "Learned potentials made this structure. NEP89 quenched the two films, and PET-MAD relaxed them, and then, with every mass set to 25 u, melted the middle of the stack at 5000 K, held it at 3200 K for 4.5 ps, cooled it to 1400 K in 9 ps and then to 100 K, and relaxed it. r²SCAN in our DFT code at 500 eV (PAW, Γ point, dipole correction) then relaxed it for up to 12 steps, towards 0.12 eV/Å. Atoms tagged 0 stayed where the potentials put them, and those tagged 2 moved as one body. The undoped stacks' and crystalline oxides' values were calculated beforehand in our DFT code, with the same PAW files. A threshold shift is the vacuum step of a blank, which is the same stack with a layer of HfO₂, less this stack's. The learned potential is poor for open 4f shells, so it melted Y in place of Dy, and only the DFT relaxation tells the two apart. There Dy is trivalent, with its 4f electrons held in the core, so their levels are left out of the gap.", "check_against_measurements": "This method missed its check: for six elements, differences between mean shifts were 0.32 V off, where 0.25 was allowed and predicting no change gives 0.44. That supports a large change's direction, and not its size. The other quantities are unchecked. Measured with Dy alone, in other stacks: about −0.25 V from a 1 nm cap, of which an unknown share reached the interface (Van Elshocht et al., Journal of Vacuum Science and Technology B 27, 209, 2009). No measured shift was compared for V.", "limits": "There is no silicon channel, gate metal or fixed charge, and the layer was put at the interface by hand. The potentials have no explicit long-range electrostatics. PET-MAD's energies favour large dipoles more than r²SCAN's do, so it probably exaggerates differences between layers. The slab's free faces can set its gap. The melt's height is fixed by an assumed volume for each oxide, which the added thickness mostly repeats.", "note": "This is one small glass. Its step scatters from glass to glass by 0.6 to 1.2 V, depending on the layer, so only the mean of many is a prediction. A state's shares are as our DFT code divides it among the atoms, and another division would give other shares.", "caution": "Some of these results are doubtful; see the notes after them.", "zero_of_the_shifts": "The blank only adds HfO₂ to HfO₂, which should shift nothing, yet its vacuum step lies 0.26 ± 0.05 V from that of the stack with no layer, for an unknown cause. So the zero of these shifts is unsure by about that much, and those from the blank were mostly more negative than the measured ones.", "threshold_shift_of_all_cells_V": {"mean": -0.297, "standard_error": 0.083, "cells": 126, "mean_from_the_stack_with_no_layer": -0.037}, "r2SCAN": {"vacuum_step_hafnia_less_silica_eV": -1.081, "slab_gap_eV": 1.665, "highest_filled_state_shares": {"O": 0.94, "Si": 0.0, "Hf": 0.02, "V": 0.0, "Dy": 0.03}, "lowest_empty_state_shares": {"O": 0.25, "Si": 0.0, "Hf": 0.03, "V": 0.72, "Dy": 0.0}, "threshold_shift_V": 0.347, "largest_force_left_eV_per_angstrom": 0.093, "dopants": {"Dy": {"effective_coordination_number": 5.02, "oxygen_bond_angstrom": 2.225, "share_of_its_oxygens_on_Si": 0.21, "share_of_its_oxygens_on_Hf": 0.79}, "V": {"effective_coordination_number": 3.99, "oxygen_bond_angstrom": 1.738, "share_of_its_oxygens_on_Si": 0.18, "share_of_its_oxygens_on_Hf": 0.65}}, "Si_O_Si_bridges": 44, "oxygens_on_one_Si": 8, "O_O_bonds": 0}, "structure_from_the_learned_potentials": {"cell_angstrom": [10.5, 10.5, 30.0], "elements": "O O Si O O O O O O O Si O O O Si Si O O Si Si O O Si Si O O Si O Si Si O Si Si Si Si Si O Si Si O Si O Si O O O O O Si O O O O O O Si O O O O O O O Si O O Si O O O O O O Hf Hf Hf O O O Hf O O O O O Hf O O O Hf Hf Hf O O O Hf O O O O O Hf O O O O O O O Hf O O O O Hf O Hf O O Hf Hf O O O Hf O O O O O Hf O Hf Hf Hf Hf O Hf O O O Hf O Hf O V V Dy O O O O O Dy V O V O O O O O O O Dy Dy O O", "tags": "101000101101001011110110100000111000111111111010111100001000001000010111221122212111221111121222212112122121221211111212211122222221111211122221111111111111111111111111", "positions_angstrom": [[8.504, 8.942, 10.24], [10.096, 2.97, 6.321], [1.117, 9.862, 11.499], [10.276, 7.886, 8.444], [8.275, 9.634, 7.8], [0.673, 5.413, 7.562], [8.303, 5.095, 10.526], [6.567, 9.819, 5.656], [1.201, 6.17, 9.961], [1.746, 0.714, 12.125], [7.968, 6.648, 6.67], [6.762, 5.314, 17.032], [10.433, 0.871, 7.865], [6.603, 4.826, 8.662], [6.24, 7.58, 12.179], [10.237, 1.318, 6.31], [8.446, 8.178, 18.181], [3.312, 2.367, 13.69], [6.074, 2.778, 11.304], [2.175, 5.38, 10.996], [8.426, 7.992, 5.814], [4.561, 2.082, 11.18], [4.876, 7.02, 14.706], [3.906, 7.888, 8.22], [3.357, 6.426, 11.41], [9.047, 0.356, 5.686], [1.273, 0.52, 8.696], [5.052, 3.951, 6.84], [8.095, 9.594, 6.188], [8.754, 8.41, 8.752], [5.772, 4.376, 11.117], [3.599, 8.04, 11.24], [3.352, 2.522, 10.114], [2.573, 0.771, 6.156], [4.541, 2.48, 7.291], [5.128, 10.182, 6.321], [2.239, 8.726, 11.755], [1.978, 1.511, 13.542], [8.589, 9.416, 11.801], [7.642, 8.3, 12.553], [6.731, 5.341, 10.218], [4.937, 8.54, 12.022], [0.182, 3.824, 12.748], [2.828, 4.024, 10.408], [1.307, 4.905, 12.284], [2.347, 10.496, 7.592], [7.486, 2.609, 10.378], [4.578, 6.407, 8.071], [8.839, 3.589, 10.205], [9.871, 3.298, 11.436], [6.376, 6.822, 10.744], [4.402, 5.654, 15.453], [7.896, 7.128, 8.239], [5.435, 1.147, 7.003], [3.135, 2.264, 6.495], [9.962, 4.317, 7.283], [7.978, 0.354, 12.236], [4.354, 2.448, 8.897], [2.32, 7.533, 7.981], [6.473, 6.124, 6.312], [8.878, 5.3, 6.56], [1.109, 0.936, 5.475], [3.956, 8.46, 9.714], [0.96, 6.769, 8.456], [9.624, 3.639, 8.73], [4.681, 8.892, 7.206], [5.628, 5.337, 7.463], [2.035, 1.706, 9.574], [3.78, 10.468, 5.397], [10.19, 9.409, 12.153], [1.848, 0.4, 14.717], [0.882, 9.996, 9.888], [5.736, 5.638, 22.593], [6.991, 2.136, 24.174], [6.066, 2.014, 20.492], [5.507, 8.932, 20.316], [8.46, 5.64, 22.779], [5.737, 2.137, 22.592], [5.699, 0.387, 24.549], [2.943, 9.541, 15.62], [5.698, 7.393, 24.548], [4.32, 3.887, 21.008], [3.702, 8.098, 14.468], [1.143, 4.226, 16.308], [0.444, 3.889, 24.54], [9.576, 7.389, 23.067], [0.286, 9.199, 19.121], [7.206, 0.6, 17.379], [4.651, 1.719, 19.017], [5.459, 1.591, 17.063], [0.3, 2.066, 20.288], [6.994, 9.135, 24.174], [6.862, 0.115, 20.256], [3.212, 2.139, 22.788], [5.74, 9.134, 22.591], [9.574, 3.888, 23.066], [0.445, 0.388, 24.541], [7.064, 7.713, 20.708], [8.461, 9.138, 22.78], [4.345, 7.403, 21.01], [1.876, 0.545, 20.872], [4.324, 7.391, 23.078], [8.354, 5.242, 19.238], [8.141, 7.387, 24.597], [2.886, 3.889, 24.6], [3.417, 5.552, 18.156], [5.698, 3.891, 24.549], [0.22, 6.338, 18.403], [8.139, 3.889, 24.593], [1.736, 9.137, 24.174], [9.984, 3.852, 20.923], [0.444, 7.388, 24.541], [1.922, 6.933, 20.538], [6.86, 10.311, 14.602], [6.949, 5.6, 20.791], [4.484, 0.387, 20.998], [2.451, 3.758, 17.788], [0.487, 5.633, 22.584], [8.992, 3.884, 16.619], [1.738, 5.636, 24.173], [6.993, 5.639, 24.174], [9.897, 7.471, 20.987], [1.846, 4.369, 19.749], [9.464, 9.67, 16.352], [9.575, 0.389, 23.068], [3.209, 9.141, 22.788], [2.885, 0.389, 24.603], [3.21, 5.64, 22.787], [0.484, 2.136, 22.586], [8.141, 0.387, 24.596], [4.325, 0.389, 23.08], [9.719, 0.493, 20.97], [10.379, 8.104, 17.407], [1.39, 8.857, 20.654], [5.159, 6.438, 17.532], [4.326, 3.891, 23.077], [5.461, 8.235, 18.41], [3.55, 5.565, 20.267], [2.111, 1.921, 18.794], [0.486, 9.134, 22.586], [8.457, 2.138, 22.78], [1.738, 2.138, 24.172], [2.884, 7.389, 24.602], [0.238, 5.686, 20.216], [3.957, 3.095, 16.693], [3.156, 0.69, 19.701], [10.16, 4.858, 15.676], [7.254, 9.098, 16.636], [6.239, 2.325, 15.393], [9.921, 2.054, 18.569], [4.389, 0.02, 16.54], [9.959, 6.469, 15.904], [3.097, 9.552, 19.308], [8.664, 9.192, 20.095], [7.796, 4.321, 17.912], [1.732, 8.591, 16.738], [7.381, 1.153, 13.796], [5.539, 5.666, 19.427], [0.741, 2.567, 13.568], [6.874, 2.988, 18.401], [9.87, 4.612, 13.961], [8.757, 1.682, 14.531], [5.799, 6.595, 13.416], [6.402, 2.528, 12.875], [9.185, 1.263, 16.721], [4.788, 3.583, 14.518], [5.814, 7.625, 15.892], [7.083, 3.652, 20.971]]}, "structure_after_r2SCAN": {"cell_angstrom": [10.5, 10.5, 30.0], "elements": "O O Si O O O O O O O Si O O O Si Si O O Si Si O O Si Si O O Si O Si Si O Si Si Si Si Si O Si Si O Si O Si O O O O O Si O O O O O O Si O O O O O O O Si O O Si O O O O O O Hf Hf Hf O O O Hf O O O O O Hf O O O Hf Hf Hf O O O Hf O O O O O Hf O O O O O O O Hf O O O O Hf O Hf O O Hf Hf O O O Hf O O O O O Hf O Hf Hf Hf Hf O Hf O O O Hf O Hf O V V Dy O O O O O Dy V O V O O O O O O O Dy Dy O O", "tags": "101000101101001011110110100000111000111111111010111100001000001000010111221122212111221111121222212112122121221211111212211122222221111211122221111111111111111111111111", "positions_angstrom": [[8.483, 8.925, 10.228], [10.096, 2.97, 6.321], [1.113, 9.76, 11.462], [10.276, 7.886, 8.444], [8.275, 9.634, 7.8], [0.673, 5.413, 7.562], [8.305, 4.999, 10.563], [6.567, 9.819, 5.656], [1.208, 6.148, 9.952], [1.764, 0.592, 12.092], [7.968, 6.648, 6.67], [6.874, 4.975, 16.871], [10.433, 0.871, 7.865], [6.603, 4.826, 8.662], [6.263, 7.479, 12.141], [10.237, 1.318, 6.31], [8.606, 7.764, 18.113], [3.401, 2.065, 13.707], [6.101, 2.675, 11.291], [2.166, 5.342, 10.987], [8.426, 7.992, 5.814], [4.569, 2.007, 11.165], [4.901, 6.748, 14.611], [3.906, 7.888, 8.22], [3.374, 6.363, 11.385], [9.047, 0.356, 5.686], [1.273, 0.52, 8.696], [5.052, 3.951, 6.84], [8.095, 9.594, 6.188], [8.754, 8.41, 8.752], [5.8, 4.277, 11.126], [3.621, 7.976, 11.233], [3.361, 2.485, 10.12], [2.573, 0.771, 6.156], [4.541, 2.48, 7.291], [5.128, 10.182, 6.321], [2.236, 8.626, 11.731], [2.007, 1.323, 13.532], [8.588, 9.329, 11.798], [7.679, 8.166, 12.523], [6.74, 5.26, 10.23], [4.967, 8.458, 12.018], [0.221, 3.688, 12.682], [2.833, 3.978, 10.438], [1.272, 4.857, 12.257], [2.347, 10.496, 7.592], [7.496, 2.525, 10.338], [4.578, 6.407, 8.071], [8.846, 3.508, 10.192], [9.914, 3.155, 11.376], [6.376, 6.754, 10.691], [4.464, 5.351, 15.326], [7.896, 7.128, 8.239], [5.435, 1.147, 7.003], [3.135, 2.264, 6.495], [9.962, 4.317, 7.283], [7.942, 0.246, 12.211], [4.354, 2.448, 8.897], [2.32, 7.533, 7.981], [6.473, 6.124, 6.312], [8.878, 5.3, 6.56], [1.109, 0.936, 5.475], [3.967, 8.446, 9.719], [0.96, 6.769, 8.456], [9.624, 3.639, 8.73], [4.681, 8.892, 7.206], [5.628, 5.337, 7.463], [2.031, 1.693, 9.578], [3.78, 10.468, 5.397], [10.194, 9.315, 12.128], [1.809, 0.202, 14.692], [0.893, 9.956, 9.858], [5.917, 5.177, 22.483], [7.172, 1.675, 24.064], [6.238, 1.558, 20.403], [5.668, 8.496, 20.218], [8.64, 5.179, 22.67], [5.917, 1.675, 22.482], [5.88, -0.074, 24.439], [2.947, 9.267, 15.478], [5.878, 6.932, 24.439], [4.487, 3.441, 20.889], [3.707, 7.799, 14.366], [1.265, 3.95, 16.138], [0.625, 3.427, 24.431], [9.756, 6.927, 22.957], [0.46, 8.729, 19.074], [7.285, 0.193, 17.291], [4.846, 1.254, 18.906], [5.548, 1.188, 16.949], [0.482, 1.624, 20.175], [7.174, 8.674, 24.064], [7.034, -0.339, 20.178], [3.392, 1.678, 22.679], [5.92, 8.672, 22.481], [9.754, 3.427, 22.956], [0.626, -0.074, 24.432], [7.212, 7.258, 20.605], [8.642, 8.676, 22.671], [4.498, 6.961, 20.896], [2.048, 0.116, 20.754], [4.504, 6.93, 22.969], [8.507, 4.828, 19.122], [8.321, 6.925, 24.487], [3.066, 3.427, 24.491], [3.533, 5.161, 18.038], [5.878, 3.429, 24.44], [0.403, 5.899, 18.276], [8.319, 3.427, 24.483], [1.916, 8.676, 24.064], [10.151, 3.393, 20.809], [0.624, 6.927, 24.432], [2.072, 6.479, 20.434], [7.033, 10.034, 14.592], [7.085, 5.16, 20.666], [4.634, -0.048, 20.886], [2.543, 3.408, 17.644], [0.668, 5.171, 22.475], [9.131, 3.517, 16.531], [1.918, 5.175, 24.063], [7.173, 5.177, 24.064], [10.014, 6.969, 20.886], [1.999, 3.918, 19.617], [9.573, 9.268, 16.287], [9.755, -0.072, 22.958], [3.389, 8.68, 22.678], [3.065, -0.072, 24.494], [3.39, 5.179, 22.677], [0.664, 1.675, 22.477], [8.321, -0.074, 24.486], [4.506, -0.072, 22.97], [9.893, 0.058, 20.859], [10.519, 7.7, 17.337], [1.614, 8.42, 20.557], [5.261, 6.067, 17.409], [4.506, 3.429, 22.967], [5.667, 7.833, 18.31], [3.698, 5.117, 20.154], [2.332, 1.486, 18.651], [0.666, 8.672, 22.476], [8.638, 1.676, 22.67], [1.918, 1.676, 24.063], [3.064, 6.927, 24.492], [0.375, 5.243, 20.089], [4.109, 2.762, 16.625], [3.325, 0.265, 19.566], [10.24, 4.547, 15.586], [7.387, 8.684, 16.585], [6.349, 1.96, 15.278], [10.15, 1.635, 18.431], [4.421, -0.32, 16.405], [9.99, 6.147, 15.841], [3.272, 9.109, 19.195], [8.834, 8.733, 20.046], [7.905, 3.973, 17.767], [1.838, 8.276, 16.643], [7.418, 0.961, 13.853], [5.678, 5.237, 19.291], [0.862, 2.476, 13.504], [7.029, 2.616, 18.217], [9.83, 4.384, 13.888], [8.862, 1.438, 14.49], [5.841, 6.425, 13.314], [6.448, 2.382, 12.846], [9.277, 0.855, 16.635], [4.899, 3.289, 14.451], [5.845, 7.324, 15.8], [7.246, 3.203, 20.823]]}, "notes_on_the_results": {"known_limit": "Where our DFT code holds a lanthanide's 4f shell in the core, it uses pslibrary's PAW files with an added f projector. That projector was set by agreement with VASP, so a repeat in VASP isn't wholly independent. "}, "run_times": ["melt and quench of 2 cells with the learned potential PET-MAD, 64 runs (168 atoms): 2,543 to 5,725 s each on 4 vCPUs (AMD EPYC, Intel Xeon).", "r²SCAN relaxation in our DFT code, 128 runs (168 atoms): 115 to 1,198 s each on 16 vCPUs (AMD EPYC, Intel Xeon).", "HSE06 single point in our DFT code, 4 runs (168 atoms): 693 to 1,513 s each on 16 vCPUs (AMD EPYC, Intel Xeon)."]}